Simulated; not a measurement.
{"material": "amorphous La₈₁Si₁₉ oxide", "nominal_atomic_percent": {"La": 31.21, "O": 61.46, "Si": 7.32}, "how_its_cells_were_made": "The learned potential PET-MAD-S 1.6 cooled 6 melts of about 102 atoms (starting temperature 3700 to 3800 K) at 80 to 83 K/ps, with its pressure corrected to DFT's, to 45% of their starting temperature, and then to 300 K in a few ps. VASP, in r²SCAN+rVV10 without spin, then relaxed each glass's atoms and volume at 0 K. Springs kept the hot anions from pairing. So fast a quench leaves more disorder than a real glass has, and the composition may really crystallise or unmix.", "cell": "Number 6 of 6. One cell's values scatter about the glass's.", "atoms_in_the_cell": {"La": 32, "O": 64, "Si": 8}, "structure": {"method": "A learned potential's quench, last relaxed in r²SCAN+rVV10 by our DFT code.", "cubic_cell_side_angstrom": 11.886, "positions_angstrom": {"La": [[8.29, 3.68, 3.8], [3.62, 8.03, 10.83], [6.27, 0.01, 10.78], [0.14, 8.77, 10.28], [8.51, 9.94, 1.58], [9.43, 8.72, 4.71], [3.3, 11.05, 8.54], [6.0, 1.34, 2.1], [0.82, 9.03, 2.54], [2.25, 5.54, 8.11], [6.79, 9.59, 7.66], [3.67, 3.18, 11.02], [8.57, 7.18, 10.4], [0.14, 2.42, 2.69], [6.76, 1.93, 7.36], [5.08, 4.56, 5.19], [10.07, 6.37, 1.88], [0.39, 5.06, 11.2], [10.53, 2.39, 6.25], [3.26, 7.91, 5.73], [2.28, 2.76, 5.67], [0.73, 11.3, 5.93], [9.73, 11.15, 8.86], [6.38, 5.8, 1.57], [2.64, 5.69, 2.52], [0.06, 5.52, 4.94], [8.46, 5.9, 6.85], [0.75, 1.81, 9.03], [2.68, 11.42, 11.88], [4.56, 11.63, 5.36], [9.36, 2.73, 0.52], [4.59, 9.07, 2.28]], "O": [[4.59, 1.28, 0.17], [7.23, 4.21, 5.91], [6.85, 6.67, 8.6], [7.32, 7.81, 5.88], [5.26, 9.2, 5.04], [1.92, 1.04, 1.77], [9.58, 10.88, 11.47], [2.08, 9.75, 10.02], [1.83, 3.86, 9.61], [5.39, 11.53, 7.5], [1.11, 7.3, 6.97], [2.68, 5.46, 5.45], [4.72, 6.17, 6.98], [5.82, 4.33, 11.63], [2.67, 9.18, 0.91], [8.92, 3.31, 7.96], [4.56, 7.13, 1.0], [5.85, 3.9, 3.06], [4.78, 2.42, 6.18], [11.87, 8.98, 5.28], [6.6, 0.08, 4.3], [8.16, 4.13, 10.39], [0.37, 1.48, 4.91], [11.17, 4.14, 1.14], [0.54, 6.58, 2.76], [9.45, 6.24, 4.31], [2.84, 10.17, 6.37], [0.51, 3.9, 6.86], [8.43, 4.7, 1.67], [10.31, 8.67, 2.57], [2.38, 4.6, 0.51], [3.97, 11.37, 2.49], [11.62, 0.04, 10.31], [7.71, 0.21, 8.84], [6.63, 11.13, 1.07], [10.65, 3.29, 10.09], [3.19, 1.26, 4.11], [2.63, 1.05, 10.07], [1.53, 6.91, 10.04], [11.59, 9.46, 7.9], [9.09, 11.05, 3.72], [10.61, 3.69, 4.29], [0.16, 10.37, 0.47], [2.09, 0.89, 7.23], [7.98, 7.52, 0.68], [1.55, 3.93, 3.63], [10.79, 7.02, 11.46], [8.22, 10.66, 6.09], [4.6, 10.35, 10.63], [7.23, 8.65, 3.34], [4.29, 6.01, 9.51], [8.25, 1.92, 2.39], [10.94, 0.96, 0.88], [1.61, 11.02, 3.63], [5.53, 6.77, 4.02], [10.38, 7.37, 6.67], [7.23, 2.08, 11.65], [4.77, 8.34, 8.41], [9.75, 5.58, 8.96], [5.91, 2.76, 9.49], [2.87, 8.05, 3.5], [8.52, 9.1, 9.15], [8.52, 1.35, 5.46], [11.11, 0.57, 7.49]], "Si": [[6.74, 3.34, 10.75], [8.14, 11.75, 4.84], [11.72, 8.28, 6.79], [9.44, 4.03, 9.3], [6.36, 8.06, 4.58], [11.05, 11.55, 11.81], [2.61, 0.25, 2.99], [5.23, 6.74, 8.4]]}}, "density": {"method": "The volume that VASP's r²SCAN+rVV10 gave after the learned potential's quench.", "known_error": "It was 4% from the measured density (root mean square) in 45 oxide glasses and dense films.", "g_per_cm3": 5.63}, "thermal_conductivity": {"method": "Calculated by the harmonic theory of Allen and Feldman, in r²SCAN+rVV10 without spin, by our plane-wave PAW DFT code. That relaxed the cell's atoms again at its volume, to 0.003 eV/Å, and found its force constants by perturbation theory, at 500 eV and Γ. They were interpolated to 4×4×4 wavevectors, with the long-ranged forces of the Born charges. A mode's diffusivity sums its couplings to the others by the heat flux, and we gave that sum's delta function a Gaussian's standard deviation of 0.82 meV, which is four spacings of the lower half of the modes. The modes have Bose–Einstein statistics, and the structure is frozen at every temperature. Anharmonicity, the long free paths of sound waves, any electrons' heat and a film's interfaces are left out.", "known_error": "It usually reads low, and it failed its check on films. For about 55 bulk oxide glasses at room temperature, it gave a median 0.8 of the measured value, and 0.65 to 1.1 for eight in ten. About a quarter of those were measured as diffusivities, which we multiplied by our own heat capacities. For 19 oxide and nitride films the median was 0.8 too, but that range was 0.5 to 1.6, and it predicted the changes between one laboratory's films no better than assuming none. In–Zn and In–Ga–Zn oxides read 0.45 to 0.75, and no oxide of Hf or Zr could be checked. Other temperatures are nearly unchecked, and the cold values can be much lower still, as Si₃N₄'s was at 100 K.", "cautions": ["Some of these results are doubtful; see the notes after them."], "at_300_k_w_per_m_k": 0.679, "along_x_y_and_z_at_300_k_w_per_m_k": [0.679, 0.657, 0.701], "by_temperature_w_per_m_k": {"100 K": 0.414, "150 K": 0.528, "200 K": 0.6, "250 K": 0.647, "300 K": 0.679, "400 K": 0.717, "500 K": 0.737, "600 K": 0.75}, "notes_on_the_results": {"cautions": ["In this cell, some interpolated modes away from Γ are imaginary, and are left out."]}}, "dielectric_response": {"method": "Perturbation theory in r²SCAN+rVV10 by our DFT code, on a shifted 2×2×2 mesh, with the ions' part from the harmonic modes at Γ. One soft mode can dominate that part in a cell.", "known_error": "These weren't themselves checked against measurements. In 356 oxide cells both constants were a median 2% above those of a method in VASP, whose static constant erred by about 25% against measured oxides. That one was 1.6 to 1.8 times too high for five of nine films with much La or Zr, and only 0.4 to 0.6 of the four highest measured constants, those of Nb₂O₅, SrTa₂O₆, LaLuO₃ and a bismuth borate.", "electronic_dielectric_constant": 3.87, "static_dielectric_constant": 31.0, "mean_born_charges_e": {"La": 4.02, "O": -2.41, "Si": 3.16}}, "run_times": ["r²SCAN+rVV10 relaxation, perturbation theory with a field and Allen–Feldman sums in our DFT code (104 atoms): 741 s on 16 vCPUs (AMD EPYC)."]}